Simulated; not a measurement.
{"formula": "KPrSiS4", "space_group": "P2_1", "property": "surface energy and band edges", "of": {"face": "(1 0 -4)", "termination": "K (out of K2Pr2Si2), with S at 0.49 Å, half a plane of K2Pr2Si2 at 2.20 Å, 2 S at 2.34 Å, S at 2.47 Å, S at 2.64 Å, S at 3.99 Å, 2 S at 4.12 Å, KPr2Si2 (out of K2Pr2Si2) at 4.30 Å and 2 S at 4.49 Å beneath it as cut"}, "method": {"name": "r²SCAN+rVV10 on a slab, with HSE06 for the band edges that are marked so", "program": "our DFT code", "known_error": "In our tests on ten faces, ionisation energies were on average 0.4 eV off in HSE06 and 0.8 in r²SCAN, and up to 1.1 and 1.7 too low (MgO), and seven faces' affinities 0.3 and 0.4 eV off on average, and up to 0.9 and 1.2; the surface energy is untested."}, "notes": ["The band edges are the crystal's own, and leave out the face's states in the gap.", "The cut isn't flat, but goes round some atoms.", "The band edges leave out the 4f levels of Pr, which may really lie in the gap and set the ionisation energy or the affinity.", "The slab is bare and stoichiometric. A learned potential (PET-OMat) chose its cut and starting positions, from which r²SCAN+rVV10 relaxed it, with its middle held. A reconstruction may have been missed.", "The remaining notes are on the crystal's structure and ground state.", "Pr is calculated as trivalent, with its 4f electrons held in the core, so their moment and levels are left out. Its PAW file is pslibrary's, regenerated with an added f projector that was set by agreement with VASP.", "The gap in r²SCAN+rVV10 is usually too narrow, but the 4f levels that are left out, above all Pr's and Tb's, can really lie inside a wide gap, and make the real one narrower still."], "structure": {"cell": {"a": 6.523, "b": 6.617, "c": 8.574, "beta": 107.72}, "sites": [["K", "2a", 0.2223, 0, 0.4324], ["Pr", "2a", 0.2706, 0.0132, 0.9487], ["Si", "2a", 0.2864, 0.4885, 0.1879], ["S", "2a", 0.0917, 0.4878, 0.3423], ["S", "2a", 0.1018, 0.456, 0.9367], ["S", "2a", 0.4834, 0.7506, 0.2221], ["S", "2a", 0.4847, 0.75, 0.7655]], "relaxed_in": "r²SCAN+rVV10", "starting_structure": "a calculated one from the Open Quantum Materials Database", "slab": {"atoms": 112, "thickness_A": 17.1, "surface_cell": {"a": 6.62, "b": 24.86, "gamma": 90.0}}}, "values": {"surface_energy_J_per_m2": 0.4, "ionisation_energy_eV": 4.3, "electron_affinity_eV": 1.37, "ionisation_energy_hse06_eV": 4.66, "electron_affinity_hse06_eV": 1.11, "gap_at_face_eV": 2.63, "filled_surface_states_above_valence_top_eV": 0.12, "empty_surface_states_below_conduction_bottom_eV": 0.19, "tensile_surface_stress_averaged_over_directions_N_per_m": 0.0, "outer_atoms_move_out_from_slab_middle_A": {"K": -0.2}}, "ground_state": {"method": "r²SCAN+rVV10", "program": "our DFT code", "energy_above_hull_meV_per_atom": 0, "magnetic_order_without_4f_moments": "none"}, "notes_on_the_results": {"notes": ["The cut breaks 12.2 K–S (3.22 to 3.43 Å) and 2.4 Pr–S (2.94 to 2.96 Å) bonds per nm², besides 1.2 Pr–S (3.93 Å) contacts, for the two new faces together."]}, "run_times": {"this_property": ["The learned potential PET-OMat, first guess at the structure, which DFT may not use (14 atoms): 11 s on 4 vCPUs (AMD EPYC).", "The learned potential PET-OMat, screening and relaxations of candidate slabs, 4 runs (at most 128 atoms): from 42 s (1 face) to 6.3 min (13 faces) on 16 vCPUs, summing to 11 min.", "Our DFT code, r²SCAN+rVV10 relaxation in a fixed cell, 6 runs (cell with vacuum): from 18 s (42 atoms, 9 k-points, 2 steps) to 88 s (112 atoms, 3 k-points, 6 steps) on 16 vCPUs (AMD EPYC), summing to 3.8 min.", "Our DFT code, r²SCAN+rVV10 single point, 10 runs: from 10 s (28 atoms, 20 k-points) to 62 s (112 atoms, 4 k-points, cell with vacuum) on 16 vCPUs (AMD EPYC), summing to 4.8 min.", "Our DFT code, r²SCAN+rVV10 single point, 6 runs: from 10 s (14 atoms, 48 k-points) to 27 s (28 atoms, 4 k-points, cell with vacuum) on 4 vCPUs (AMD EPYC), summing to 1.7 min.", "Our DFT code, r²SCAN+rVV10 single point with band energies, 3 runs (cell with vacuum): from 34 s (42 atoms, 12 k-points, bands at 14 k-points) to 3.0 min (112 atoms, 4 k-points, bands at 10 k-points) on 16 vCPUs (AMD EPYC), summing to 4.2 min.", "Our DFT code, r²SCAN+rVV10 single point with band energies (14 atoms, 24 k-points, bands at 1 k-point): 8 s on 4 vCPUs (AMD EPYC).", "Our DFT code, HSE06 single point with band energies (14 atoms, 24 k-points, bands at 3 k-points): 2.2 min on 16 vCPUs (AMD EPYC).", "Our DFT code, HSE06 single point, 2 runs (28 atoms, 4 k-points, cell with vacuum): 7.9 to 9.3 min each on 16 vCPUs (AMD EPYC).", "Our DFT code, HSE06 single point (70 atoms, 2 k-points, cell with vacuum): 39 min on 32 vCPUs (AMD EPYC).", "Together these used 32 vCPU-hours.", "These runs were for 5 cuts of its faces together."]}}